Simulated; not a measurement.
{"formula": "MnZrF6·5H2O", "space_group": "C2", "property": "effective masses", "method": {"name": "r²SCAN+U+rVV10 without spin–orbit coupling or phonons, as the bare bands' conductivity masses, averaged over each edge's carriers at 300 K", "program": "The DFT code and BoltzTraP2 26.3.1"}, "notes": ["A carrier's mass is the harmonic mean over directions.", "The distance to the next band is the least at one k-point, among the states within 0.1 eV of the edge.", "The moments are held in their order, which a real crystal may have lost at 300 K. Another order, even of nearly the same energy, can halve or double a heavy mass.", "Values are capped at 50 mₑ. A heavier mass is only rough, and the interpolation's noise can make it far too light.", "These masses can depend strongly on the U, and with the same U two codes differed by a quarter in one of our tests. Real carriers in such a crystal may hop as small polarons, which are left out.", "Coordinates of k are in the reciprocal axes of the conventional cell.", "The remaining notes are on the crystal's structure and ground state.", "In our tests on five chlorides and bromides, the gap in r²SCAN with a U was up to 1.5 eV too narrow. We have tested no fluoride, whose gap may be several eV too narrow.", "r²SCAN+U+rVV10 can choose the wrong magnetic order, or give one to a crystal that really has none."], "caution": "Some of these results are doubtful; see the notes after them.", "values": {"electron_mass_mₑ": 20, "electron_masses_by_direction_mₑ": {"along b": 6.9, "at 24° from [101]": "over 50", "at 12° from [10−1]": "over 50"}, "electron_density_of_states_mass_mₑ": 15, "effective_density_of_conduction_states_at_300_K_per_cm3": 1.5e+21, "conduction_bottom_at": "Γ", "distance_to_the_next_conduction_band_of_its_spin_eV": 0.11, "hole_mass_mₑ": "over 50", "hole_masses_by_direction_mₑ": {"at 14° from c": "over 50", "along b": "over 50", "at 14° from the normal to the bc plane": "over 50"}, "hole_density_of_states_mass_mₑ": 26, "effective_density_of_valence_states_at_300_K_per_cm3": 3.3e+21, "valence_top_at": "zone-boundary point k = (0.5, 0.5, −0.5)", "distance_to_the_next_valence_band_of_its_spin_eV": 0.12}, "structure": {"cell": {"a": 15.563, "b": 7.482, "c": 8.67, "beta": 122.87}, "sites": [["Mn", "4c", 0.2284, 0.0005, 0.771], ["Zr", "2a", 0, 0.2499, 0], ["Zr", "2a", 0, 0.7515, 0], ["O", "4c", 0.1226, 0.488, 0.503], ["O", "4c", 0.1286, 0.7693, 0.7163], ["O", "4c", 0.128, 0.2261, 0.7118], ["O", "4c", 0.2061, 0.9988, 0.5087], ["O", "4c", 0.2449, 0.5004, 0.9465], ["H", "4c", 0.0659, 0.2133, 0.7157], ["H", "4c", 0.0675, 0.7906, 0.7211], ["H", "4c", 0.076, 0.4896, 0.3689], ["H", "4c", 0.1145, 0.3109, 0.6128], ["H", "4c", 0.1143, 0.6031, 0.5467], ["H", "4c", 0.1407, 0.9762, 0.3959], ["H", "4c", 0.1694, 0.6789, 0.812], ["H", "4c", 0.1943, 0.0018, 0.0613], ["H", "4c", 0.2064, 0.3931, 0.8783], ["H", "4c", 0.239, 0.4908, 0.515], ["F", "4c", 0.0097, 0.5014, 0.1435], ["F", "4c", 0.0203, 0.1839, 0.2437], ["F", "4c", 0.0248, 0.8187, 0.2484], ["F", "4c", 0.0897, 1.0003, 0.0683], ["F", "4c", 0.1501, 0.6866, 0.1136], ["F", "4c", 0.1503, 0.315, 0.1129]], "relaxed_in": "r²SCAN+U+rVV10 (U = 1.7 eV on Mn)", "starting_structure": "a calculated one from the Materials Project"}, "ground_state": {"method": "r²SCAN+U+rVV10", "program": "dft", "energy_above_hull_meV_per_atom": 0, "magnetic_order": "antiferromagnetic"}, "notes_on_the_results": {"notes": ["Electrons, whose edge lies at Γ: 6.86 mₑ along b, 660 at 24° from [101] and 2300 at 12° from [10−1], with a harmonic mean of 20.3. Their density-of-states mass, with all bands and valleys, is 15.1 mₑ. At the edge's own wavevector, the next band of its spin lies 0.16 eV higher. Among the states within 0.1 eV of the edge, that vertical distance falls to about 0.11 eV.", "Holes, whose edge lies at the zone-boundary point k = (0.5, 0.5, −0.5): 180 mₑ at 14° from c, 280 along b and 490 at 14° from the normal to the bc plane, with a harmonic mean of 270. Their density-of-states mass, with all bands and valleys, is 25.7 mₑ. At the edge's own wavevector, the next band of its spin lies 0.16 eV lower. Among the states within 0.1 eV of the edge, that vertical distance falls to about 0.12 eV."], "on_the_method": {"known_error": "We have no test on magnets or on bands as narrow as its electrons' and holes', whose masses depend strongly on the functional and the U, and whose real carriers often hop as small polarons."}}, "run_times": {"this_property": ["r²SCAN+U+rVV10 single point with band energies, 6 runs (46 atoms, 120 k-points, spin-polarised): from 89 s (bands at 1 k-point) to 4.9 min (bands at 320 k-points) on 16 vCPUs (AMD EPYC), summing to 19 min.", "BoltzTraP2, band interpolation and Boltzmann transport (46 atoms, 10 bands, 411 irreducible k-points): 9 s on 4 vCPUs (AMD EPYC).", "Together these used 5.2 vCPU-hours."]}}